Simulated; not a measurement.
{"material": "Ta₃Sn on 6H-SiC(0001)", "family": "contacts to silicon carbide", "design": {"semiconductor": "6H-SiC", "face": "(0001)", "contact": "Ta3Sn"}, "name": "Ta₃Sn on 6H-SiC(0001)", "semiconductor": "6H-SiC", "semiconductor_face": "(0001)", "contact": "Ta3Sn", "contact_structure": "relaxed from COD 4123983", "contact_space_group": "Pm-3n", "spin": "none, so any magnetic order is left out", "terminating_element": null, "segregated_element": null, "method": "Periodic cells of alternating semiconductor and contact, each with two interfaces and its own orientation of the contact, which takes the strain. The learned potential PET-MAD chose each cell's endings and arrangement. Our DFT code then relaxed all but the semiconductor's middle in r²SCAN (PAW, 480 eV). A barrier joins r²SCAN's Fermi level to the bulk's HSE06 band edges through the electrostatic potential in that middle, with spin–orbit coupling in the valence edge. It is the named face's, and the interface energy is the mean of that face's and the opposite one's. The interface energy is against the bulk semiconductor and the strained contact, whose strain energy is the learned potential's, at the chemical potentials given, which are in the middle of any range that is left free, and against the pure element for any added atoms. That with no reservoir has each cell at the potentials that favour it least, of those that the two crystals allow. A relaxation has settled once its forces are under 0.12 eV/Å and the next step promises under 0.03 eV, or once they are under 0.35 eV/Å and two steps have gained under 0.03 eV.", "check_against_measurements": {"summary": "This method failed its comparison with measurements on such contacts. Against 8 published barriers of cleanly laid or reacted contacts on bare 6H-SiC, it was 0.39 eV off (root mean square), and 0.18 eV too high on average. Seven more, on oxygen-covered 3C-SiC, were 0.71 eV too low. Over all 15, the difference between two contacts was 0.51 eV off, which is worse than the 0.41 eV of predicting none, and had the right sign in only 12 of 23 pairs that differ by 0.2 eV or more. Most compounds, and interface energies, are unchecked. The calculated gaps are 0.11 to 0.14 eV under the measured ones in Hara's thesis (Kyoto University). So these values are this method's, and aren't known to be a real contact's.", "properties": {}}, "notes": ["with one cell, the barrier is that of the arrangement found, and another search could give a different one", "on this polar face the barrier is rough, as the potential's slope in the semiconductor's middle is followed in a straight line to the face", "every interface is clean and at 0 K; the search lets the outer 3 to 4 Å of each crystal mix, which for a reactive metal can take up most or all of the contact, as that may be only 11 Å thick", "the search is short and can miss the lowest arrangement, and the barriers have no image lowering or band bending", "the k-mesh is shifted to leave out the zone's centre, so states at a band's very edge aren't sampled; a negative barrier means that the Fermi level lies in the band, and its size is rough", "VASP supplied the band edges' small steps from the k-mesh to the true extrema, and the spin–orbit shift", "the search could add or remove outer atoms, so the element that meets the contact needn't be the one that usually ends this face"], "electron_barrier_eV": 0.7, "hole_barrier_eV": 2.21, "hse06_band_gap_eV": 2.91, "interface_energy_J_per_m2": 1.51, "interface_energy_with_no_reservoir_J_per_m2": 1.85, "values_are": "means over the cells", "cells_without_a_result": 0, "barrier_standard_error_eV": 0.27, "barrier_standard_error_is": "from the 0.27 eV by which such a contact's cells usually scatter", "chemical_potentials_against_the_elements_eV": {"Si": -0.36, "C": -0.36, "Ta": -0.08, "Sn": -0.23}, "cells": [{"contact_face": "(210)", "contact_strains_percent": [4.0, 0.7], "area_angstrom2": 65.6, "formula": "C73Si80Sn11Ta37", "electron_barrier_eV": 0.7, "hole_barrier_eV": 2.21, "interface_energy_J_per_m2": 1.51, "rough_electron_barrier_at_the_opposite_face_eV": 1.45, "k_mesh": [6, 2, 1], "largest_force_eV_per_angstrom": 0.162, "relaxation_settled": true, "thickest_mixed_layer_angstrom": 1.2, "contact_atoms": 48, "contact_atoms_over_3.6_angstrom_from_the_semiconductors": 29, "structure_from_the_learned_potential": {"lattice_angstrom": [[0.0, 5.329, 0.0], [-12.307, 0.0, 0.0], [0.909, 2.026, 38.577]], "species": ["Ta", "Sn", "Ta", "Sn", "Ta", "Ta", "Ta", "Ta", "Ta", "Si", "Ta", "Si", "Si", "Si", "Si", "Si", "Si", "Si", "C", "C", "C", "C", "C", "C", "C", "C", "Si", "Si", "Si", "Si", "Si", "Si", "Si", "Si", "C", "C", "C", "C", "C", "C", "C", "C", "Si", "Si", "Si", "Si", "Si", "Si", "Si", "Si", "C", "C", "C", "C", "C", "C", "C", "C", "Si", "Si", "Si", "Si", "Si", "Si", "Si", "Si", "C", "C", "C", "C", "C", "C", "C", "C", "Si", "Si", "Si", "Si", "Si", "Si", "Si", "Si", "C", "C", "C", "C", "C", "C", "C", "C", "Si", "Si", "Si", "Si", "Si", "Si", "Si", "Si", "C", "C", "C", "C", "C", "C", "C", "C", "Si", "Si", "Si", "Si", "Si", "Si", "Si", "Si", "C", "C", "C", "C", "C", "C", "C", "C", "Si", "Si", "Si", "Si", "Si", "Si", "Si", "Si", "C", "C", "C", "C", "C", "C", "C", "C", "Si", "Si", "Si", "Si", "Si", "Si", "Si", "Si", "C", "C", "C", "C", "C", "C", "C", "C", "Si", "Si", "Si", "Si", "Si", "Si", "Si", "Si", "Ta", "C", "Ta", "Ta", "Ta", "Ta", "Sn", "Ta", "Sn", "Ta", "Sn", "Ta", "Ta", "Ta", "Ta", "Ta", "Sn", "Ta", "Ta", "Ta", "Ta", "Sn", "Ta", "Ta", "Sn", "Ta", "Ta", "Ta", "Ta", "Sn", "Ta", "Ta", "Sn", "Ta", "Ta", "Ta", "Ta", "Sn", "Ta"], "cartesian_positions_angstrom": [[-0.505, 2.892, -16.266], [-5.396, 2.926, -15.502], [-10.456, 2.77, -14.982], [-9.171, 0.064, -14.704], [-2.851, 4.354, -14.386], [-2.966, 1.68, -14.363], [-0.113, 0.066, -14.306], [-6.221, 0.225, -14.252], [-7.876, 2.723, -13.946], [-0.614, 2.679, -13.728], [-10.595, 1.183, -12.52], [-4.44, 0.578, -12.386], [-1.626, 0.71, -12.368], [-3.674, 3.266, -12.249], [-6.073, 3.603, -12.229], [-7.877, 0.801, -12.207], [-11.7, 3.888, -12.19], [-9.347, 3.816, -12.135], [-1.548, 0.871, -10.474], [-4.591, 0.827, -10.46], [-3.121, 3.485, -10.421], [-12.27, 3.606, -10.391], [-10.754, 0.924, -10.355], [-6.184, 3.568, -10.343], [-7.686, 0.887, -10.336], [-9.223, 3.595, -10.268], [-1.557, 4.415, -9.843], [-12.293, 1.796, -9.821], [-6.135, 1.761, -9.803], [-3.082, 1.733, -9.792], [-4.623, 4.412, -9.742], [-9.231, 1.799, -9.732], [-7.69, 4.453, -9.69], [-10.756, 4.505, -9.683], [-1.551, 4.436, -7.928], [-0.017, 1.783, -7.908], [-6.137, 1.768, -7.897], [-3.078, 1.758, -7.901], [-4.613, 4.436, -7.868], [-9.225, 1.779, -7.843], [-7.685, 4.446, -7.822], [-10.775, 4.453, -7.823], [-1.546, 2.665, -7.265], [-0.02, 0.007, -7.25], [-4.61, 2.655, -7.246], [-3.074, 5.32, -7.249], [-10.778, 2.663, -7.234], [-7.68, 2.66, -7.227], [-6.144, 0.003, -7.224], [-9.23, 0.006, -7.203], [-9.23, 0.0, -5.323], [-10.776, 2.662, -5.342], [-6.148, 5.33, -5.336], [-7.686, 2.66, -5.337], [-3.075, 5.328, -5.353], [-4.612, 2.662, -5.352], [-0.012, 0.003, -5.353], [-1.543, 2.667, -5.362], [-10.776, 4.442, -4.72], [-0.007, 1.777, -4.721], [-7.688, 4.439, -4.714], [-9.231, 1.778, -4.714], [-4.611, 4.439, -4.72], [-6.149, 1.776, -4.714], [-1.541, 4.44, -4.722], [-3.075, 1.775, -4.724], [-10.768, 4.441, -2.831], [0.0, 1.776, -2.831], [-7.692, 4.441, -2.831], [-9.23, 1.776, -2.831], [-4.615, 4.441, -2.831], [-6.153, 1.776, -2.831], [-1.538, 4.441, -2.831], [-3.077, 1.776, -2.831], [0.0, 3.553, -2.204], [-1.538, 0.888, -2.204], [-9.23, 3.553, -2.204], [-10.768, 0.888, -2.204], [-6.153, 3.553, -2.204], [-7.692, 0.888, -2.204], [-3.077, 3.553, -2.204], [-4.615, 0.888, -2.204], [0.0, 3.553, -0.317], [-1.538, 0.888, -0.317], [-9.23, 3.553, -0.317], [-10.768, 0.888, -0.317], [-6.153, 3.553, -0.317], [-7.692, 0.888, -0.317], [-3.077, 3.553, -0.317], [-4.615, 0.888, -0.317], [-9.23, 0.0, 0.314], [-10.768, 2.664, 0.314], [-6.153, 5.329, 0.314], [-7.692, 2.664, 0.314], [-3.077, 5.329, 0.314], [-4.615, 2.664, 0.314], [0.0, 0.0, 0.314], [-1.538, 2.664, 0.314], [-9.23, 0.0, 2.206], [-10.768, 2.664, 2.206], [-6.153, 5.329, 2.206], [-7.692, 2.664, 2.206], [-3.077, 5.329, 2.206], [-4.615, 2.664, 2.206], [0.0, 0.0, 2.206], [-1.538, 2.664, 2.206], [0.0, 3.553, 2.831], [-1.538, 0.888, 2.831], [-9.23, 3.553, 2.831], [-10.768, 0.888, 2.831], [-6.153, 3.553, 2.831], [-7.692, 0.888, 2.831], [-3.077, 3.553, 2.831], [-4.615, 0.888, 2.831], [-0.003, 3.556, 4.724], [-1.544, 0.888, 4.73], [-9.23, 3.553, 4.72], [-10.77, 0.889, 4.722], [-6.149, 3.557, 4.725], [-7.688, 0.892, 4.723], [-3.076, 3.549, 4.729], [-4.611, 0.886, 4.732], [-10.767, 4.441, 5.338], [-0.005, 1.779, 5.339], [-7.693, 4.443, 5.335], [-9.23, 1.775, 5.339], [-4.608, 4.437, 5.353], [-6.146, 1.782, 5.344], [-1.543, 4.44, 5.35], [-3.079, 1.777, 5.361], [-7.694, 4.443, 7.225], [-0.008, 1.78, 7.232], [-10.766, 4.437, 7.233], [-6.144, 1.787, 7.239], [-9.231, 1.769, 7.235], [-1.543, 4.442, 7.252], [-4.606, 4.439, 7.262], [-3.081, 1.781, 7.28], [-6.157, 0.006, 7.832], [-10.774, 2.657, 7.84], [-7.689, 2.667, 7.845], [-12.304, 5.333, 7.844], [-9.229, 5.32, 7.86], [-1.532, 2.67, 7.881], [-3.072, 0.004, 7.894], [-4.622, 2.67, 7.907], [-6.156, 0.015, 9.707], [-7.693, 2.669, 9.728], [-12.306, 5.332, 9.728], [-10.791, 2.642, 9.737], [-9.232, 5.306, 9.764], [-1.527, 2.676, 9.794], [-3.08, 0.017, 9.822], [-4.626, 2.702, 9.859], [-9.243, 1.781, 10.325], [-10.817, 4.407, 10.345], [-1.495, 4.461, 10.377], [-7.648, 4.445, 10.396], [-6.2, 1.747, 10.409], [-12.307, 1.741, 10.407], [-4.657, 4.516, 10.416], [-3.055, 1.81, 10.421], [-9.333, 5.241, 12.236], [-4.779, 4.659, 12.282], [-10.777, 2.595, 12.388], [-1.426, 2.789, 12.398], [-4.735, 2.491, 12.47], [-2.745, 0.076, 12.47], [-7.886, 2.5, 12.849], [-6.772, 5.117, 13.114], [-12.001, 5.174, 13.483], [-4.503, 4.781, 14.471], [-3.037, 2.034, 14.861], [-12.255, 2.443, 14.857], [-9.342, 1.032, 14.912], [-6.055, 2.19, 14.938], [-9.474, 3.738, 14.913], [-1.939, 4.707, 15.399], [-6.932, 4.908, 16.069], [-11.806, 4.942, 16.545], [-7.562, 2.252, 17.188], [-4.428, 0.867, 17.197], [-4.394, 3.534, 17.167], [-10.585, 2.284, 17.26], [-1.304, 2.243, 17.184], [-9.35, 4.95, 17.742], [-1.974, 4.909, 18.341], [-6.942, 4.898, 19.001], [-2.687, 2.245, 19.501], [-11.856, 0.916, 19.527], [-11.867, 3.592, 19.524], [-5.672, 2.238, 19.494], [-8.716, 2.224, 19.547], [-4.47, 4.898, 20.1], [-9.402, 4.893, 20.669], [-2.089, 4.97, 21.291], [-10.183, 2.244, 21.784], [-6.895, 0.857, 21.768], [-6.931, 3.565, 21.79], [-0.884, 2.304, 21.787], [-3.872, 2.274, 21.924]]}, "structure_relaxed_in_r2scan": {"lattice_angstrom": [[0.0, 5.329, 0.0], [-12.307, 0.0, 0.0], [0.777, 2.082, 38.631]], "species": ["Ta", "Sn", "Ta", "Sn", "Ta", "Ta", "Ta", "Ta", "Ta", "Si", "Ta", "Si", "Si", "Si", "Si", "Si", "Si", "Si", "C", "C", "C", "C", "C", "C", "C", "C", "Si", "Si", "Si", "Si", "Si", "Si", "Si", "Si", "C", "C", "C", "C", "C", "C", "C", "C", "Si", "Si", "Si", "Si", "Si", "Si", "Si", "Si", "C", "C", "C", "C", "C", "C", "C", "C", "Si", "Si", "Si", "Si", "Si", "Si", "Si", "Si", "C", "C", "C", "C", "C", "C", "C", "C", "Si", "Si", "Si", "Si", "Si", "Si", "Si", "Si", "C", "C", "C", "C", "C", "C", "C", "C", "Si", "Si", "Si", "Si", "Si", "Si", "Si", "Si", "C", "C", "C", "C", "C", "C", "C", "C", "Si", "Si", "Si", "Si", "Si", "Si", "Si", "Si", "C", "C", "C", "C", "C", "C", "C", "C", "Si", "Si", "Si", "Si", "Si", "Si", "Si", "Si", "C", "C", "C", "C", "C", "C", "C", "C", "Si", "Si", "Si", "Si", "Si", "Si", "Si", "Si", "C", "C", "C", "C", "C", "C", "C", "C", "Si", "Si", "Si", "Si", "Si", "Si", "Si", "Si", "Ta", "C", "Ta", "Ta", "Ta", "Ta", "Sn", "Ta", "Sn", "Ta", "Sn", "Ta", "Ta", "Ta", "Ta", "Ta", "Sn", "Ta", "Ta", "Ta", "Ta", "Sn", "Ta", "Ta", "Sn", "Ta", "Ta", "Ta", "Ta", "Sn", "Ta", "Ta", "Sn", "Ta", "Ta", "Ta", "Ta", "Sn", "Ta"], "cartesian_positions_angstrom": [[-0.426, 2.828, -16.344], [-5.36, 2.793, -15.52], [-10.393, 2.638, -15.073], [-9.157, -0.055, -14.733], [-2.836, 4.206, -14.502], [-2.924, 1.552, -14.366], [-0.04, -0.043, -14.324], [-6.168, 0.123, -14.186], [-7.869, 2.556, -13.97], [-0.517, 2.59, -13.8], [-10.555, 1.092, -12.551], [-4.682, 1.099, -12.324], [-1.55, 0.707, -12.382], [-3.655, 3.269, -12.295], [-6.095, 3.586, -12.253], [-7.887, 0.691, -12.184], [-11.683, 3.828, -12.188], [-9.311, 3.712, -12.118], [-1.538, 0.88, -10.484], [-4.618, 0.878, -10.422], [-3.117, 3.517, -10.455], [-12.26, 3.593, -10.39], [-10.75, 0.906, -10.357], [-6.184, 3.554, -10.351], [-7.687, 0.858, -10.319], [-9.21, 3.56, -10.245], [-1.542, 4.424, -9.854], [-12.279, 1.788, -9.823], [-6.159, 1.766, -9.758], [-3.08, 1.757, -9.805], [-4.632, 4.436, -9.776], [-9.231, 1.774, -9.718], [-7.684, 4.432, -9.672], [-10.744, 4.485, -9.686], [-1.549, 4.437, -7.931], [-0.012, 1.78, -7.904], [-6.145, 1.771, -7.863], [-3.072, 1.77, -7.904], [-4.61, 4.438, -7.883], [-9.222, 1.766, -7.828], [-7.682, 4.435, -7.804], [-10.769, 4.446, -7.818], [-1.54, 2.666, -7.273], [-0.016, 0.005, -7.26], [-4.607, 2.662, -7.252], [-3.072, 5.326, -7.266], [-10.774, 2.658, -7.238], [-7.685, 2.655, -7.211], [-6.142, -0.003, -7.224], [-9.225, -0.002, -7.2], [-9.231, -0.005, -5.317], [-10.776, 2.66, -5.341], [-6.146, 5.33, -5.333], [-7.689, 2.656, -5.322], [-3.072, 5.33, -5.36], [-4.608, 2.663, -5.349], [-0.01, 0.001, -5.356], [-1.537, 2.67, -5.363], [-10.777, 4.439, -4.723], [-0.006, 1.774, -4.726], [-7.688, 4.438, -4.715], [-9.235, 1.773, -4.715], [-4.608, 4.441, -4.726], [-6.146, 1.776, -4.718], [-1.54, 4.441, -4.728], [-3.07, 1.777, -4.73], [-10.768, 4.441, -2.831], [0.0, 1.776, -2.831], [-7.692, 4.441, -2.831], [-9.23, 1.776, -2.831], [-4.615, 4.441, -2.831], [-6.153, 1.776, -2.831], [-1.538, 4.441, -2.831], [-3.077, 1.776, -2.831], [0.0, 3.553, -2.204], [-1.538, 0.888, -2.204], [-9.23, 3.553, -2.204], [-10.768, 0.888, -2.204], [-6.153, 3.553, -2.204], [-7.692, 0.888, -2.204], [-3.077, 3.553, -2.204], [-4.615, 0.888, -2.204], [0.0, 3.553, -0.317], [-1.538, 0.888, -0.317], [-9.23, 3.553, -0.317], [-10.768, 0.888, -0.317], [-6.153, 3.553, -0.317], [-7.692, 0.888, -0.317], [-3.077, 3.553, -0.317], [-4.615, 0.888, -0.317], [-9.23, 0.0, 0.314], [-10.768, 2.664, 0.314], [-6.153, 5.329, 0.314], [-7.692, 2.664, 0.314], [-3.077, 5.329, 0.314], [-4.615, 2.664, 0.314], [0.0, 0.0, 0.314], [-1.538, 2.664, 0.314], [-9.23, 0.0, 2.206], [-10.768, 2.664, 2.206], [-6.153, 5.329, 2.206], [-7.692, 2.664, 2.206], [-3.077, 5.329, 2.206], [-4.615, 2.664, 2.206], [0.0, 0.0, 2.206], [-1.538, 2.664, 2.206], [0.0, 3.553, 2.831], [-1.538, 0.888, 2.831], [-9.23, 3.553, 2.831], [-10.768, 0.888, 2.831], [-6.153, 3.553, 2.831], [-7.692, 0.888, 2.831], [-3.077, 3.553, 2.831], [-4.615, 0.888, 2.831], [-0.001, 3.558, 4.72], [-1.545, 0.887, 4.725], [-9.228, 3.548, 4.719], [-10.773, 0.889, 4.719], [-6.155, 3.555, 4.723], [-7.688, 0.893, 4.721], [-3.08, 3.551, 4.723], [-4.611, 0.887, 4.726], [-10.764, 4.44, 5.34], [-0.007, 1.78, 5.337], [-7.695, 4.446, 5.342], [-9.232, 1.771, 5.344], [-4.613, 4.438, 5.35], [-6.146, 1.781, 5.346], [-1.545, 4.439, 5.346], [-3.08, 1.778, 5.359], [-7.694, 4.441, 7.231], [-0.01, 1.776, 7.221], [-10.766, 4.435, 7.23], [-6.143, 1.786, 7.235], [-9.232, 1.767, 7.238], [-1.548, 4.444, 7.238], [-4.61, 4.44, 7.247], [-3.079, 1.779, 7.268], [-6.154, 0.006, 7.844], [-10.781, 2.653, 7.842], [-7.688, 2.663, 7.856], [-12.309, 5.328, 7.845], [-9.231, 5.318, 7.875], [-1.533, 2.67, 7.875], [-3.079, 0.003, 7.893], [-4.616, 2.675, 7.904], [-6.147, 0.012, 9.711], [-7.686, 2.663, 9.739], [-12.31, 5.321, 9.711], [-10.801, 2.634, 9.727], [-9.232, 5.304, 9.79], [-1.514, 2.675, 9.77], [-3.08, 0.017, 9.809], [-4.611, 2.707, 9.837], [-9.246, 1.795, 10.344], [-10.843, 4.389, 10.364], [-1.497, 4.458, 10.388], [-7.633, 4.437, 10.407], [-6.175, 1.751, 10.408], [-12.317, 1.716, 10.444], [-4.652, 4.517, 10.443], [-3.034, 1.811, 10.445], [-9.35, 5.227, 12.214], [-4.817, 4.689, 12.32], [-10.794, 2.55, 12.455], [-1.472, 2.752, 12.46], [-4.776, 2.482, 12.498], [-2.736, 0.06, 12.467], [-7.927, 2.41, 12.877], [-6.89, 5.019, 13.231], [-11.906, 5.037, 13.675], [-4.564, 4.837, 14.486], [-3.08, 2.009, 14.879], [-12.299, 2.339, 14.857], [-9.345, 0.993, 14.93], [-6.079, 2.219, 14.947], [-9.493, 3.675, 14.958], [-1.963, 4.636, 15.372], [-6.954, 4.891, 16.135], [-11.877, 4.92, 16.634], [-7.599, 2.23, 17.218], [-4.421, 0.838, 17.275], [-4.443, 3.494, 17.21], [-10.625, 2.245, 17.264], [-1.322, 2.169, 17.235], [-9.4, 4.904, 17.751], [-2.025, 4.838, 18.375], [-6.974, 4.851, 19.052], [-2.77, 2.18, 19.524], [-11.931, 0.878, 19.534], [-11.914, 3.549, 19.523], [-5.738, 2.191, 19.539], [-8.765, 2.213, 19.566], [-4.507, 4.849, 20.097], [-9.449, 4.884, 20.666], [-2.168, 4.95, 21.354], [-10.281, 2.246, 21.783], [-6.934, 0.831, 21.83], [-7.023, 3.525, 21.83], [-0.949, 2.29, 21.802], [-3.953, 2.207, 21.986]]}}], "notes_on_the_results": {"notes": ["the search could add or remove atoms at the chemical potentials given, as if from a reservoir, and the interface energy includes what that gained; had the two crystals been their only source, with pure elements left over, the same cells would give 1.85 J/m², or less if those elements reacted in turn"]}, "run_times": ["structure search with the learned potential PET-MAD (201 atoms): 901 s on 16 vCPUs (AMD EPYC).", "r²SCAN relaxation in our DFT code (201 atoms): 858 s on 16 vCPUs (Intel Xeon).", "r²SCAN single point in our DFT code (201 atoms): 1,013 s on 16 vCPUs (Intel Xeon)."]}